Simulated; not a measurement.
{"formula": "ZnV2O4", "space_group": "P1", "property": "electric field gradients and quadrupole couplings", "method": {"name": "r²SCAN+U (U = 1 eV on V)", "program": "dft", "known_error": "In our tests on 74 crystals, none a known magnet or with a U, 83 quadrupole couplings lay typically 10% from the measured ones, but small ones can be far off, and in four salts with nearly degenerate d orbitals Fe's Mössbauer splittings were mostly 1.6 to 3 times too large."}, "notes": ["The gradients are for atoms at rest. Vzz is the tensor's principal value of largest size. A coupling is the size of eQVzz/h, for the isotope's tabulated quadrupole moment Q (Stone, IAEA, INDC(NDS)-0833, 2021). A site's number counts its element's sites in the structure's order.", "The gradients are those of the magnetic state, whose order, uneven filling of the orbitals or slight distortion can give a site a gradient or an asymmetry that the structure's symmetry forbids. Where it makes a site's atoms differ, the largest is given. An NQR line leaves out the hyperfine field of that order, which would split it.", "The remaining notes are on the crystal's structure and ground state.", "In our tests on oxides, the gap in r²SCAN with a U missed measured ones by 0.5 eV on average, and was about as often too wide as too narrow.", "r²SCAN+U can choose the wrong magnetic order, or give one to a crystal that really has none.", "With a U, an order of the d orbitals can distort a crystal far more than it really does."], "caution": "Some of these results are doubtful; see the notes after them.", "values": {"sites": {"Zn1": {"Vzz_1e21_V_per_m2": -1.16, "asymmetry": 0.83, "isotope": "67Zn", "quadrupole_coupling_size_MHz": 3.43, "highest_NQR_line_MHz": 0.933}, "Zn2": {"Vzz_1e21_V_per_m2": -0.81, "asymmetry": 0.59, "isotope": "67Zn", "quadrupole_coupling_size_MHz": 2.38, "highest_NQR_line_MHz": 0.673}, "Zn3": {"Vzz_1e21_V_per_m2": -1.73, "asymmetry": 0.83, "isotope": "67Zn", "quadrupole_coupling_size_MHz": 5.1, "highest_NQR_line_MHz": 1.39}, "Zn4": {"Vzz_1e21_V_per_m2": 1.06, "asymmetry": 0.96, "isotope": "67Zn", "quadrupole_coupling_size_MHz": 3.13, "highest_NQR_line_MHz": 0.834}, "Zn5": {"Vzz_1e21_V_per_m2": -2.0, "asymmetry": 0.67, "isotope": "67Zn", "quadrupole_coupling_size_MHz": 5.91, "highest_NQR_line_MHz": 1.65}, "Zn6": {"Vzz_1e21_V_per_m2": -1.72, "asymmetry": 0.33, "isotope": "67Zn", "quadrupole_coupling_size_MHz": 5.08, "highest_NQR_line_MHz": 1.49}, "V1": {"Vzz_1e21_V_per_m2": -7.06, "asymmetry": 0.6, "Vzz_axis": "at 76° to its shortest bond (to O)", "isotope": "51V", "quadrupole_coupling_size_MHz": 8.87, "highest_NQR_line_MHz": 1.83}, "V2": {"Vzz_1e21_V_per_m2": -7.59, "asymmetry": 0.14, "Vzz_axis": "at 74° to its shortest bond (to O)", "isotope": "51V", "quadrupole_coupling_size_MHz": 9.54, "highest_NQR_line_MHz": 2.04}, "V3": {"Vzz_1e21_V_per_m2": -7.34, "asymmetry": 0.34, "Vzz_axis": "at 72° to its shortest bond (to O)", "isotope": "51V", "quadrupole_coupling_size_MHz": 9.23, "highest_NQR_line_MHz": 1.95}, "V4": {"Vzz_1e21_V_per_m2": -7.18, "asymmetry": 0.45, "Vzz_axis": "at 77° to its shortest bond (to O)", "isotope": "51V", "quadrupole_coupling_size_MHz": 9.03, "highest_NQR_line_MHz": 1.89}, "V5": {"Vzz_1e21_V_per_m2": -0.24, "asymmetry": 0.57, "Vzz_axis": "along b", "isotope": "51V", "quadrupole_coupling_size_MHz": 0.299, "highest_NQR_line_MHz": 0.062}, "V6": {"Vzz_1e21_V_per_m2": -7.92, "asymmetry": 0.35, "Vzz_axis": "at 71° to its shortest bond (to O)", "isotope": "51V", "quadrupole_coupling_size_MHz": 9.95, "highest_NQR_line_MHz": 2.11}, "V7": {"Vzz_1e21_V_per_m2": -6.83, "asymmetry": 0.28, "Vzz_axis": "at 69° to its shortest bond (to O)", "isotope": "51V", "quadrupole_coupling_size_MHz": 8.58, "highest_NQR_line_MHz": 1.82}, "V8": {"Vzz_1e21_V_per_m2": -7.5, "asymmetry": 0.17, "Vzz_axis": "at 82° to its shortest bond (to O)", "isotope": "51V", "quadrupole_coupling_size_MHz": 9.42, "highest_NQR_line_MHz": 2.01}, "V9": {"Vzz_1e21_V_per_m2": -0.34, "asymmetry": 0.78, "Vzz_axis": "towards a neighbouring O", "isotope": "51V", "quadrupole_coupling_size_MHz": 0.427, "highest_NQR_line_MHz": 0.086}, "V10": {"Vzz_1e21_V_per_m2": -6.71, "asymmetry": 0.74, "Vzz_axis": "at 67° to its shortest bond (to O)", "isotope": "51V", "quadrupole_coupling_size_MHz": 8.43, "highest_NQR_line_MHz": 1.7}, "V11": {"Vzz_1e21_V_per_m2": -7.9, "asymmetry": 0.27, "Vzz_axis": "at 82° to its shortest bond (to O)", "isotope": "51V", "quadrupole_coupling_size_MHz": 9.93, "highest_NQR_line_MHz": 2.11}, "V12": {"Vzz_1e21_V_per_m2": -6.96, "asymmetry": 0.22, "Vzz_axis": "at 76° to its shortest bond (to O)", "isotope": "51V", "quadrupole_coupling_size_MHz": 8.75, "highest_NQR_line_MHz": 1.87}, "O1": {"Vzz_1e21_V_per_m2": 2.42, "asymmetry": 0.49, "isotope": "17O", "quadrupole_coupling_size_MHz": 1.5, "highest_NQR_line_MHz": 0.431}, "O2": {"Vzz_1e21_V_per_m2": 3.05, "asymmetry": 0.38, "isotope": "17O", "quadrupole_coupling_size_MHz": 1.89, "highest_NQR_line_MHz": 0.552}, "O3": {"Vzz_1e21_V_per_m2": 2.16, "asymmetry": 0.54, "isotope": "17O", "quadrupole_coupling_size_MHz": 1.34, "highest_NQR_line_MHz": 0.382}, "O4": {"Vzz_1e21_V_per_m2": 2.33, "asymmetry": 0.45, "isotope": "17O", "quadrupole_coupling_size_MHz": 1.44, "highest_NQR_line_MHz": 0.417}, "O5": {"Vzz_1e21_V_per_m2": 2.84, "asymmetry": 0.37, "isotope": "17O", "quadrupole_coupling_size_MHz": 1.76, "highest_NQR_line_MHz": 0.514}, "O6": {"Vzz_1e21_V_per_m2": 2.63, "asymmetry": 0.5, "isotope": "17O", "quadrupole_coupling_size_MHz": 1.63, "highest_NQR_line_MHz": 0.467}, "O7": {"Vzz_1e21_V_per_m2": 2.8, "asymmetry": 0.63, "isotope": "17O", "quadrupole_coupling_size_MHz": 1.73, "highest_NQR_line_MHz": 0.487}, "O8": {"Vzz_1e21_V_per_m2": 2.21, "asymmetry": 0.46, "isotope": "17O", "quadrupole_coupling_size_MHz": 1.37, "highest_NQR_line_MHz": 0.396}, "O9": {"Vzz_1e21_V_per_m2": 2.42, "asymmetry": 0.55, "isotope": "17O", "quadrupole_coupling_size_MHz": 1.5, "highest_NQR_line_MHz": 0.426}, "O10": {"Vzz_1e21_V_per_m2": 2.73, "asymmetry": 0.46, "isotope": "17O", "quadrupole_coupling_size_MHz": 1.69, "highest_NQR_line_MHz": 0.488}, "O11": {"Vzz_1e21_V_per_m2": 2.2, "asymmetry": 0.51, "isotope": "17O", "quadrupole_coupling_size_MHz": 1.36, "highest_NQR_line_MHz": 0.39}, "O12": {"Vzz_1e21_V_per_m2": 2.13, "asymmetry": 0.74, "isotope": "17O", "quadrupole_coupling_size_MHz": 1.32, "highest_NQR_line_MHz": 0.364}, "O13": {"Vzz_1e21_V_per_m2": 1.87, "asymmetry": 0.59, "isotope": "17O", "quadrupole_coupling_size_MHz": 1.16, "highest_NQR_line_MHz": 0.329}, "O14": {"Vzz_1e21_V_per_m2": 2.47, "asymmetry": 0.45, "isotope": "17O", "quadrupole_coupling_size_MHz": 1.53, "highest_NQR_line_MHz": 0.442}, "O15": {"Vzz_1e21_V_per_m2": 2.07, "asymmetry": 0.48, "isotope": "17O", "quadrupole_coupling_size_MHz": 1.28, "highest_NQR_line_MHz": 0.369}, "O16": {"Vzz_1e21_V_per_m2": 2.02, "asymmetry": 0.04, "isotope": "17O", "quadrupole_coupling_size_MHz": 1.25, "highest_NQR_line_MHz": 0.376}, "O17": {"Vzz_1e21_V_per_m2": 2.84, "asymmetry": 0.46, "isotope": "17O", "quadrupole_coupling_size_MHz": 1.76, "highest_NQR_line_MHz": 0.508}, "O18": {"Vzz_1e21_V_per_m2": 2.54, "asymmetry": 0.4, "isotope": "17O", "quadrupole_coupling_size_MHz": 1.57, "highest_NQR_line_MHz": 0.459}, "O19": {"Vzz_1e21_V_per_m2": 2.1, "asymmetry": 0.55, "isotope": "17O", "quadrupole_coupling_size_MHz": 1.3, "highest_NQR_line_MHz": 0.371}, "O20": {"Vzz_1e21_V_per_m2": 2.29, "asymmetry": 0.64, "isotope": "17O", "quadrupole_coupling_size_MHz": 1.41, "highest_NQR_line_MHz": 0.397}, "O21": {"Vzz_1e21_V_per_m2": 2.78, "asymmetry": 0.35, "isotope": "17O", "quadrupole_coupling_size_MHz": 1.72, "highest_NQR_line_MHz": 0.504}, "O22": {"Vzz_1e21_V_per_m2": 1.88, "asymmetry": 0.5, "isotope": "17O", "quadrupole_coupling_size_MHz": 1.17, "highest_NQR_line_MHz": 0.335}, "O23": {"Vzz_1e21_V_per_m2": 2.23, "asymmetry": 0.43, "isotope": "17O", "quadrupole_coupling_size_MHz": 1.38, "highest_NQR_line_MHz": 0.4}, "O24": {"Vzz_1e21_V_per_m2": 1.88, "asymmetry": 0.6, "isotope": "17O", "quadrupole_coupling_size_MHz": 1.16, "highest_NQR_line_MHz": 0.329}}}, "structure": {"cell": {"a": 5.942, "b": 5.944, "c": 14.647, "alpha": 89.84, "beta": 89.7, "gamma": 60.16}, "sites": [["Zn", "1a", 0, 0, 0], ["Zn", "1a", 0.0006, 0.0002, 0.2462], ["Zn", "1a", 0.0125, 0.9934, 0.6232], ["Zn", "1a", 0.3433, 0.3286, 0.5808], ["Zn", "1a", 0.6695, 0.6646, 0.2886], ["Zn", "1a", 0.6709, 0.6652, 0.9171], ["V", "1a", 0.175, 0.6614, 0.7917], ["V", "1a", 0.1756, 0.1628, 0.7919], ["V", "1a", 0.3334, 0.3351, 0.9581], ["V", "1a", 0.338, 0.8296, 0.458], ["V", "1a", 0.3387, 0.3289, 0.3338], ["V", "1a", 0.4988, 0.5001, 0.1235], ["V", "1a", 0.4996, 0.9963, 0.1242], ["V", "1a", 0.6715, 0.1642, 0.7918], ["V", "1a", 0.6764, 0.6598, 0.6666], ["V", "1a", 0.8428, 0.3243, 0.4576], ["V", "1a", 0.8432, 0.8306, 0.4572], ["V", "1a", 0.9964, 0.4994, 0.1247], ["O", "1a", 0.0018, 0.0053, 0.8641], ["O", "1a", 0.0041, 0.9918, 0.3815], ["O", "1a", 0.0318, 0.4917, 0.8716], ["O", "1a", 0.166, 0.153, 0.5314], ["O", "1a", 0.1704, 0.6835, 0.5354], ["O", "1a", 0.1722, 0.6378, 0.0416], ["O", "1a", 0.1784, 0.179, 0.0465], ["O", "1a", 0.331, 0.828, 0.7133], ["O", "1a", 0.3364, 0.3365, 0.2029], ["O", "1a", 0.3446, 0.3207, 0.7171], ["O", "1a", 0.3572, 0.819, 0.199], ["O", "1a", 0.4836, 0.0272, 0.873], ["O", "1a", 0.4964, 0.4827, 0.8676], ["O", "1a", 0.5101, 0.979, 0.378], ["O", "1a", 0.5152, 0.5004, 0.3818], ["O", "1a", 0.6351, 0.1802, 0.0434], ["O", "1a", 0.6611, 0.6602, 0.049], ["O", "1a", 0.6791, 0.6636, 0.5356], ["O", "1a", 0.7002, 0.1473, 0.5336], ["O", "1a", 0.8234, 0.8252, 0.1967], ["O", "1a", 0.8264, 0.3548, 0.2012], ["O", "1a", 0.8474, 0.8354, 0.7157], ["O", "1a", 0.8572, 0.3102, 0.7119], ["O", "1a", 0.9891, 0.5059, 0.3805]], "relaxed_in": "r²SCAN+U (U = 1 eV on V)", "starting_structure": "a calculated one from the Materials Project"}, "ground_state": {"method": "r²SCAN+U", "program": "dft", "energy_above_hull_meV_per_atom": 49, "magnetic_order": "ferrimagnetic", "kind_of_order_is_decided_in_this_method": false}, "notes_on_the_results": {"notes": ["By Löwdin's projections, V11's d orbitals hold 3.29 electrons, and dxy + dx²−y² − (dxz + dyz)/2 − dz² is −0.60, with z along the axis of Vzz; V2's d orbitals hold 3.30 electrons, and dxy + dx²−y² − (dxz + dyz)/2 − dz² is −0.63, with z along the axis of Vzz; V6's d orbitals hold 3.29 electrons, and dxy + dx²−y² − (dxz + dyz)/2 − dz² is −0.59, with z along the axis of Vzz. These counts move charge from anions to cations, so they compare only between sites with like neighbours, and to about 0.03 electron. A positive imbalance makes Vzz more positive, but uneven p orbitals, which aren't counted, often outweigh it.", "Where the asymmetry is near 1, Vzz's sign and axis say little.", "The remaining notes are on the crystal's structure and ground state.", "The crystal's relaxation began in space group P3m1 with 42 atoms in the primitive cell, and didn't keep that symmetry.", "The crystal lies 49 meV per atom above another structure of this formula, one from the Materials Project in space group I4_1/a.", "The magnetic order is undecided, since the lowest states are too close to rank with confidence.", "The electrons with a U may settle in several states, and this is the lowest that a search found in this cell."]}, "run_times": {"this_property": ["r²SCAN+U single point with electric field gradients (42 atoms, 120 k-points, spin-polarised): 7.9 min on 16 vCPUs (AMD EPYC).", "r²SCAN+U single point (42 atoms, 120 k-points, spin-polarised): 4.7 min on 16 vCPUs (AMD EPYC).", "Together these used 3.3 vCPU-hours."]}}